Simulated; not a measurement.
{"material": "amorphous Zn₀.₆Ta₀.₄O₁.₆ on GaN", "family": "amorphous insulators on GaN and silicon carbide", "design": {"channel": "GaN", "host": "Zn", "guest": "Ta", "share": 0.4, "nitrogen": 0}, "what": "one periodic stack of amorphous Zn₀.₆Ta₀.₄O₁.₆ and GaN(0001), with two interfaces", "formula": "Ga120Ta18Zn27H18N120O81", "method": "Quenched from the melt with the learned potential PET-MAD, and partly relaxed in r²SCAN with the channel's inner planes held. The barriers use this stack's line-up, HSE06 edges for the channel, and dielectric-dependent PBE0 edges for the vibrating glass. The channel is two mirrored halves, whose backs are capped with hydrogen and face each other across a gap.", "check_against_measurements": {"summary": "Barriers for holes were compared with 18 photoemission values from three groups, mostly of simple oxides on GaN. A change of insulator within one group's values was 0.63 eV off, against 1.03 eV for predicting no change, but among the metal oxides alone it was hardly better than predicting no change. Barriers for electrons failed the same check (1.6 eV off, no better than no change), and oxynitrides, the interface's own dipole and the other properties are unchecked.", "properties": {"barrier for holes": {"bar": "missed, with an error in a change of 0.63 eV, where 0.5 was allowed and predicting no change gives 1.03", "least_change_taken_as_resolved": "0.65 eV"}}, "failed": {"barrier for electrons": "an error in a change of 1.63 eV, against a bar of 0.50 and 1.60 for predicting no change"}}, "known_limit": "Against 12 measured cases on GaN and SiC, ten of this method's conduction edges were within about 0.8 eV, as often high as low. MgO's was about 3 eV too low, and that of an oxide of Al and Ti 1.5 eV too high. So a change in the barrier for electrons between insulators was no better than predicting none.", "caveats": ["By our own rule, a cell is partly crystallised if its cations' strongest Bragg peak is over half a perfect crystal's. Glassy ones have 0.15 to 0.4 of it, and some lie between.", "The hybrid's gaps of these glasses can miss those of real films by about 2 eV either way. Silica's is 9.9 eV against a measured 8.9 (Afanas'ev and Stesmans, 2000), and MgO's barriers on GaN are 2.3 eV for holes and 0.1 for electrons, against a measured 1.2 and 2.8 (Supardan and colleagues, 2019)."], "against_photoemission": "This very pair wasn't compared. In the check's ZnO on GaN, the barrier for holes is 0.71 eV below one group's measured value. This design may miss by another amount.", "quench_ps": 14.4, "partly_crystallised": false, "strongest_bragg_peak_of_the_cations": 0.32, "barriers_ev": {"electrons": 1.297, "holes": 0.78}, "r2scan_gap_at_one_k_point_ev": 2.085, "largest_force_left_ev_angstrom": 0.142, "structure_from_learned_potential": {"lattice_angstrom": [[9.567, 5.524, 0.0], [-9.567, 5.524, 0.0], [0.0, 0.0, 46.554]], "sites_fractional": [["Ga", 0.9958, 0.4983, 0.6016], ["Ga", 0.1634, 0.8287, 0.6021], ["Ga", 0.9994, 0.9994, 0.6018], ["Ga", 0.1636, 0.3303, 0.6017], ["Ga", 0.328, 0.6637, 0.6046], ["Ga", 0.3304, 0.1662, 0.5997], ["Ga", 0.499, 0.498, 0.6013], ["Ga", 0.6613, 0.827, 0.6022], ["Ga", 0.5002, 0.0025, 0.603], ["Ga", 0.6677, 0.332, 0.601], ["Ga", 0.829, 0.6657, 0.6024], ["Ga", 0.8289, 0.1621, 0.6033], ["N", 0.1652, 0.6646, 0.5884], ["N", 0.3304, 0.9972, 0.5889], ["N", 0.1632, 0.1649, 0.5875], ["N", 0.3314, 0.499, 0.5895], ["N", 0.4955, 0.8319, 0.5902], ["N", 0.4997, 0.3319, 0.5882], ["N", 0.6636, 0.664, 0.5878], ["N", 0.8301, 0.9959, 0.5896], ["N", 0.6662, 0.165, 0.5881], ["N", 0.8301, 0.501, 0.588], ["N", 0.9978, 0.8315, 0.5891], ["N", 0.9957, 0.3288, 0.5894], ["Ga", 0.167, 0.6665, 0.5469], ["Ga", 0.3331, 0.9991, 0.5468], ["Ga", 0.1659, 0.1665, 0.5461], ["Ga", 0.3331, 0.5004, 0.5472], ["Ga", 0.4989, 0.8329, 0.5476], ["Ga", 0.5005, 0.3336, 0.5464], ["Ga", 0.6667, 0.6665, 0.5464], ["Ga", 0.8329, 0.9996, 0.5472], ["Ga", 0.6667, 0.1662, 0.5466], ["Ga", 0.8331, 0.5005, 0.5466], ["Ga", 0.9998, 0.8329, 0.547], ["Ga", 0.9991, 0.3325, 0.5471], ["N", 0.0, 0.5, 0.5332], ["N", 0.1667, 0.8333, 0.5332], ["N", 0.0, 0.0, 0.5332], ["N", 0.1667, 0.3333, 0.5332], ["N", 0.3333, 0.6667, 0.5332], ["N", 0.3333, 0.1667, 0.5332], ["N", 0.5, 0.5, 0.5332], ["N", 0.6667, 0.8333, 0.5332], ["N", 0.5, 0.0, 0.5332], ["N", 0.6667, 0.3333, 0.5332], ["N", 0.8333, 0.6667, 0.5332], ["N", 0.8333, 0.1667, 0.5332], ["Ga", 0.0, 0.5, 0.4911], ["Ga", 0.1667, 0.8333, 0.4911], ["Ga", 0.0, 0.0, 0.4911], ["Ga", 0.1667, 0.3333, 0.4911], ["Ga", 0.3333, 0.6667, 0.4911], ["Ga", 0.3333, 0.1667, 0.4911], ["Ga", 0.5, 0.5, 0.4911], ["Ga", 0.6667, 0.8333, 0.4911], ["Ga", 0.5, 0.0, 0.4911], ["Ga", 0.6667, 0.3333, 0.4911], ["Ga", 0.8333, 0.6667, 0.4911], ["Ga", 0.8333, 0.1667, 0.4911], ["N", 0.1667, 0.6667, 0.4774], ["N", 0.3333, 1.0, 0.4774], ["N", 0.1667, 0.1667, 0.4774], ["N", 0.3333, 0.5, 0.4774], ["N", 0.5, 0.8333, 0.4774], ["N", 0.5, 0.3333, 0.4774], ["N", 0.6667, 0.6667, 0.4774], ["N", 0.8333, 1.0, 0.4774], ["N", 0.6667, 0.1667, 0.4774], ["N", 0.8333, 0.5, 0.4774], ["N", 0.0, 0.8333, 0.4774], ["N", 1.0, 0.3333, 0.4774], ["Ga", 0.1667, 0.6667, 0.4353], ["Ga", 0.3333, 1.0, 0.4353], ["Ga", 0.1667, 0.1667, 0.4353], ["Ga", 0.3333, 0.5, 0.4353], ["Ga", 0.5, 0.8333, 0.4353], ["Ga", 0.5, 0.3333, 0.4353], ["Ga", 0.6667, 0.6667, 0.4353], ["Ga", 0.8333, 1.0, 0.4353], ["Ga", 0.6667, 0.1667, 0.4353], ["Ga", 0.8333, 0.5, 0.4353], ["Ga", 0.0, 0.8333, 0.4353], ["Ga", 1.0, 0.3333, 0.4353], ["N", 0.0, 0.5, 0.4216], ["N", 0.1667, 0.8333, 0.4216], ["N", 0.0, 0.0, 0.4216], ["N", 0.1667, 0.3333, 0.4216], ["N", 0.3333, 0.6667, 0.4216], ["N", 0.3333, 0.1667, 0.4216], ["N", 0.5, 0.5, 0.4216], ["N", 0.6667, 0.8333, 0.4216], ["N", 0.5, 0.0, 0.4216], ["N", 0.6667, 0.3333, 0.4216], ["N", 0.8333, 0.6667, 0.4216], ["N", 0.8333, 0.1667, 0.4216], ["Ga", 0.0, 0.5, 0.3795], ["Ga", 0.1667, 0.8333, 0.3795], ["Ga", 0.0, 0.0, 0.3795], ["Ga", 0.1667, 0.3333, 0.3795], ["Ga", 0.3333, 0.6667, 0.3795], ["Ga", 0.3333, 0.1667, 0.3795], ["Ga", 0.5, 0.5, 0.3795], ["Ga", 0.6667, 0.8333, 0.3795], ["Ga", 0.5, 0.0, 0.3795], ["Ga", 0.6667, 0.3333, 0.3795], ["Ga", 0.8333, 0.6667, 0.3795], ["Ga", 0.8333, 0.1667, 0.3795], ["N", 0.1667, 0.6667, 0.3658], ["N", 0.3333, 1.0, 0.3658], ["N", 0.1667, 0.1667, 0.3658], ["N", 0.3333, 0.5, 0.3658], ["N", 0.5, 0.8333, 0.3658], ["N", 0.5, 0.3333, 0.3658], ["N", 0.6667, 0.6667, 0.3658], ["N", 0.8333, 1.0, 0.3658], ["N", 0.6667, 0.1667, 0.3658], ["N", 0.8333, 0.5, 0.3658], ["N", 0.0, 0.8333, 0.3658], ["N", 1.0, 0.3333, 0.3658], ["H", 0.3333, 1.0, 0.3439], ["H", 0.1667, 0.1667, 0.3439], ["H", 0.3333, 0.5, 0.3439], ["H", 0.5, 0.8333, 0.3439], ["H", 0.6667, 0.6667, 0.3439], ["H", 0.6667, 0.1667, 0.3439], ["H", 0.8333, 0.5, 0.3439], ["H", 0.0, 0.8333, 0.3439], ["H", 1.0, 0.3333, 0.3439], ["Ga", 0.0058, 0.5086, 0.9977], ["Ga", 0.1687, 0.8355, 0.0021], ["Ga", 0.9995, 0.0042, 0.9989], ["Ga", 0.1683, 0.3365, 0.9996], ["Ga", 0.3343, 0.6704, 0.0017], ["Ga", 0.3387, 0.1713, 1.0], ["Ga", 0.5018, 0.504, 0.0001], ["Ga", 0.6676, 0.8391, 0.0007], ["Ga", 0.5003, 0.0013, 0.0008], ["Ga", 0.6692, 0.3332, 0.0004], ["Ga", 0.8354, 0.6724, 0.9995], ["Ga", 0.8376, 0.1707, 0.0007], ["N", 0.1675, 0.6684, 0.015], ["N", 0.3345, 0.0043, 0.0146], ["N", 0.1689, 0.1685, 0.0127], ["N", 0.3349, 0.5016, 0.0134], ["N", 0.5011, 0.8354, 0.0147], ["N", 0.5043, 0.3387, 0.0138], ["N", 0.668, 0.6696, 0.0135], ["N", 0.835, 0.0037, 0.0144], ["N", 0.67, 0.169, 0.0142], ["N", 0.836, 0.5044, 0.0121], ["N", 0.0011, 0.8381, 0.0133], ["N", 0.0031, 0.3411, 0.0132], ["Ga", 0.1663, 0.6662, 0.0562], ["Ga", 0.3338, 0.0009, 0.0561], ["Ga", 0.1668, 0.1665, 0.0552], ["Ga", 0.3335, 0.4998, 0.0557], ["Ga", 0.5004, 0.8338, 0.0562], ["Ga", 0.5006, 0.334, 0.0557], ["Ga", 0.6669, 0.6669, 0.0556], ["Ga", 0.8337, 0.0005, 0.0559], ["Ga", 0.6673, 0.1669, 0.0559], ["Ga", 0.8344, 0.5008, 0.055], ["Ga", 1.0, 0.8343, 0.0555], ["Ga", 0.0006, 0.335, 0.0553], ["N", 0.0, 0.5, 0.0695], ["N", 0.1667, 0.8333, 0.0695], ["N", 0.0, 0.0, 0.0695], ["N", 0.1667, 0.3333, 0.0695], ["N", 0.3333, 0.6667, 0.0695], ["N", 0.3333, 0.1667, 0.0695], ["N", 0.5, 0.5, 0.0695], ["N", 0.6667, 0.8333, 0.0695], ["N", 0.5, 0.0, 0.0695], ["N", 0.6667, 0.3333, 0.0695], ["N", 0.8333, 0.6667, 0.0695], ["N", 0.8333, 0.1667, 0.0695], ["Ga", 0.0, 0.5, 0.1116], ["Ga", 0.1667, 0.8333, 0.1116], ["Ga", 0.0, 0.0, 0.1116], ["Ga", 0.1667, 0.3333, 0.1116], ["Ga", 0.3333, 0.6667, 0.1116], ["Ga", 0.3333, 0.1667, 0.1116], ["Ga", 0.5, 0.5, 0.1116], ["Ga", 0.6667, 0.8333, 0.1116], ["Ga", 0.5, 0.0, 0.1116], ["Ga", 0.6667, 0.3333, 0.1116], ["Ga", 0.8333, 0.6667, 0.1116], ["Ga", 0.8333, 0.1667, 0.1116], ["N", 0.1667, 0.6667, 0.1253], ["N", 0.3333, 1.0, 0.1253], ["N", 0.1667, 0.1667, 0.1253], ["N", 0.3333, 0.5, 0.1253], ["N", 0.5, 0.8333, 0.1253], ["N", 0.5, 0.3333, 0.1253], ["N", 0.6667, 0.6667, 0.1253], ["N", 0.8333, 1.0, 0.1253], ["N", 0.6667, 0.1667, 0.1253], ["N", 0.8333, 0.5, 0.1253], ["N", 0.0, 0.8333, 0.1253], ["N", 1.0, 0.3333, 0.1253], ["Ga", 0.1667, 0.6667, 0.1674], ["Ga", 0.3333, 1.0, 0.1674], ["Ga", 0.1667, 0.1667, 0.1674], ["Ga", 0.3333, 0.5, 0.1674], ["Ga", 0.5, 0.8333, 0.1674], ["Ga", 0.5, 0.3333, 0.1674], ["Ga", 0.6667, 0.6667, 0.1674], ["Ga", 0.8333, 1.0, 0.1674], ["Ga", 0.6667, 0.1667, 0.1674], ["Ga", 0.8333, 0.5, 0.1674], ["Ga", 0.0, 0.8333, 0.1674], ["Ga", 1.0, 0.3333, 0.1674], ["N", 0.0, 0.5, 0.1811], ["N", 0.1667, 0.8333, 0.1811], ["N", 0.0, 0.0, 0.1811], ["N", 0.1667, 0.3333, 0.1811], ["N", 0.3333, 0.6667, 0.1811], ["N", 0.3333, 0.1667, 0.1811], ["N", 0.5, 0.5, 0.1811], ["N", 0.6667, 0.8333, 0.1811], ["N", 0.5, 0.0, 0.1811], ["N", 0.6667, 0.3333, 0.1811], ["N", 0.8333, 0.6667, 0.1811], ["N", 0.8333, 0.1667, 0.1811], ["Ga", 0.0, 0.5, 0.2232], ["Ga", 0.1667, 0.8333, 0.2232], ["Ga", 0.0, 0.0, 0.2232], ["Ga", 0.1667, 0.3333, 0.2232], ["Ga", 0.3333, 0.6667, 0.2232], ["Ga", 0.3333, 0.1667, 0.2232], ["Ga", 0.5, 0.5, 0.2232], ["Ga", 0.6667, 0.8333, 0.2232], ["Ga", 0.5, 0.0, 0.2232], ["Ga", 0.6667, 0.3333, 0.2232], ["Ga", 0.8333, 0.6667, 0.2232], ["Ga", 0.8333, 0.1667, 0.2232], ["N", 0.1667, 0.6667, 0.2369], ["N", 0.3333, 1.0, 0.2369], ["N", 0.1667, 0.1667, 0.2369], ["N", 0.3333, 0.5, 0.2369], ["N", 0.5, 0.8333, 0.2369], ["N", 0.5, 0.3333, 0.2369], ["N", 0.6667, 0.6667, 0.2369], ["N", 0.8333, 1.0, 0.2369], ["N", 0.6667, 0.1667, 0.2369], ["N", 0.8333, 0.5, 0.2369], ["N", 0.0, 0.8333, 0.2369], ["N", 1.0, 0.3333, 0.2369], ["H", 0.3333, 1.0, 0.2588], ["H", 0.1667, 0.1667, 0.2588], ["H", 0.3333, 0.5, 0.2588], ["H", 0.5, 0.8333, 0.2588], ["H", 0.6667, 0.6667, 0.2588], ["H", 0.6667, 0.1667, 0.2588], ["H", 0.8333, 0.5, 0.2588], ["H", 0.0, 0.8333, 0.2588], ["H", 1.0, 0.3333, 0.2588], ["O", 0.1692, 0.3098, 0.6414], ["O", 0.1593, 0.4503, 0.6993], ["O", 0.846, 0.1789, 0.9608], ["O", 0.0498, 0.4701, 0.8068], ["O", 0.3395, 0.6678, 0.91], ["Ta", 0.641, 0.6514, 0.669], ["O", 0.7934, 0.7024, 0.7502], ["O", 0.5044, 0.4216, 0.7351], ["O", 0.3079, 0.3211, 0.689], ["O", 0.6574, 0.7186, 0.9143], ["O", 0.3743, 0.1896, 0.9604], ["Ta", 0.2249, 0.5575, 0.7805], ["O", 0.6356, 0.015, 0.6913], ["O", 0.8265, 0.3145, 0.6894], ["Ta", 0.0035, 0.2037, 0.9353], ["O", 0.4642, 0.6652, 0.831], ["Zn", 0.2853, 0.4878, 0.6643], ["Ta", 0.9974, 0.4276, 0.7165], ["Zn", 0.8824, 0.5631, 0.9341], ["O", 0.1192, 0.1597, 0.9089], ["Ta", 0.3638, 0.4515, 0.7246], ["O", 0.0088, 0.584, 0.695], ["O", 0.1805, 0.4966, 0.8627], ["O", 0.3303, 0.6719, 0.9622], ["O", 0.2895, 0.8798, 0.9148], ["O", 0.7571, 0.8279, 0.801], ["O", 0.5833, 0.9813, 0.8108], ["O", 0.7414, 0.3445, 0.8069], ["Ta", 0.4741, 0.4883, 0.8269], ["Zn", 0.4997, 0.3245, 0.6585], ["O", 0.3332, 0.0132, 0.8125], ["O", 0.0199, 0.0101, 0.642], ["Zn", 0.7369, 0.8231, 0.7315], ["Zn", 0.6874, 0.1672, 0.8212], ["O", 0.6047, 0.8662, 0.7457], ["O", 0.9644, 0.0044, 0.9595], ["Zn", 0.63, 0.888, 0.7849], ["O", 0.8438, 0.9398, 0.8602], ["O", 0.2999, 0.6438, 0.6439], ["Ta", 0.0402, 0.1455, 0.7344], ["O", 0.6634, 0.3213, 0.96], ["O", 0.6669, 0.8293, 0.9614], ["O", 0.1139, 0.1827, 0.8537], ["Zn", 0.7619, 0.9678, 0.6666], ["Zn", 0.298, 0.2968, 0.8799], ["O", 0.8442, 0.6996, 0.9591], ["O", 0.7918, 0.4524, 0.7391], ["O", 0.7567, 0.82, 0.6906], ["O", 0.4975, 0.4956, 0.9589], ["Zn", 0.9944, 0.8329, 0.6597], ["Zn", 0.4929, 0.6846, 0.9394], ["Zn", 0.5002, 0.9116, 0.722], ["Ta", 0.3648, 0.6538, 0.8695], ["Ta", 0.0144, 0.0128, 0.8802], ["O", 0.781, 0.1558, 0.8545], ["Zn", 0.1399, 0.6484, 0.6604], ["O", 0.905, 0.6626, 0.8013], ["O", 0.501, 0.0063, 0.9622], ["O", 0.673, 0.3284, 0.6409], ["Ta", 0.9038, 0.5024, 0.8176], ["O", 0.984, 0.3204, 0.9105], ["O", 0.0817, 0.8212, 0.7567], ["Ta", 0.9128, 0.8311, 0.7839], ["O", 0.3628, 0.5835, 0.7511], ["O", 0.6535, 0.5893, 0.8472], ["O", 0.0279, 0.5555, 0.9585], ["Ta", 0.6708, 0.1723, 0.6694], ["O", 0.022, 0.1147, 0.6942], ["O", 0.5144, 0.4973, 0.6415], ["O", 0.4295, 0.2921, 0.9066], ["Ta", 0.171, 0.1657, 0.6661], ["Zn", 0.6695, 0.1475, 0.9453], ["Zn", 0.6867, 0.5047, 0.7663], ["O", 0.3267, 0.1758, 0.6396], ["O", 0.2925, 0.7731, 0.856], ["Zn", 0.0135, 0.4651, 0.8845], ["O", 0.2843, 0.7382, 0.7905], ["Zn", 0.6289, 0.5672, 0.8881], ["O", 0.9354, 0.2387, 0.7334], ["O", 0.5041, 0.0357, 0.6422], ["O", 0.5667, 0.8433, 0.8715], ["Zn", 0.2133, 0.8854, 0.7868], ["O", 0.5574, 0.4907, 0.7933], ["O", 0.087, 0.519, 0.7512], ["O", 0.3284, 0.902, 0.7174], ["O", 0.1454, 0.3178, 0.9605], ["O", 0.0609, 0.6377, 0.9068], ["O", 0.3779, 0.2985, 0.8385], ["Zn", 0.2322, 0.0957, 0.8295], ["O", 0.1352, 0.9567, 0.8642], ["Zn", 0.629, 0.3621, 0.7157], ["O", 0.0026, 0.815, 0.7008], ["Zn", 0.4001, 0.8922, 0.8255], ["O", 0.1609, 0.8264, 0.6427], ["Ta", 0.2076, 0.7081, 0.9367], ["O", 0.6979, 0.4842, 0.9168], ["O", 0.7902, 0.1298, 0.6426], ["Zn", 0.3473, 0.0173, 0.9443], ["Zn", 0.179, 0.8227, 0.8798], ["O", 0.6363, 0.0924, 0.9065], ["O", 0.1895, 0.836, 0.9631], ["O", 0.7038, 0.534, 0.6873], ["O", 0.5375, 0.217, 0.6882], ["Ta", 0.5289, 0.3617, 0.9394], ["Ta", 0.1712, 0.9236, 0.7217], ["O", 0.8217, 0.6764, 0.6426], ["Zn", 0.3314, 0.9958, 0.6578], ["O", 0.1872, 0.0857, 0.7366], ["Ta", 0.8221, 0.8355, 0.937], ["O", 0.2752, 0.4462, 0.8053], ["O", 0.4743, 0.5927, 0.6924], ["Zn", 0.1396, 0.3491, 0.8359], ["O", 0.9834, 0.5042, 0.64], ["O", 0.4185, 0.5058, 0.8754], ["O", 0.9121, 0.5061, 0.8561], ["O", 0.9176, 0.9777, 0.7539], ["O", 0.0639, 0.97, 0.8025], ["O", 0.9502, 0.8537, 0.9073], ["Ta", 0.7149, 0.0208, 0.8827], ["O", 0.8494, 0.0222, 0.9118], ["Zn", 0.8797, 0.6376, 0.72], ["Zn", 0.8351, 0.5003, 0.6616], ["Zn", 0.6827, 0.7824, 0.8415], ["O", 0.6501, 0.795, 0.6414], ["O", 0.2193, 0.0339, 0.6835], ["O", 0.202, 0.3155, 0.7456]]}, "structure_after_r2scan": {"lattice_angstrom": [[9.567, 5.524, 0.0], [-9.567, 5.524, 0.0], [0.0, 0.0, 46.554]], "sites_fractional": [["Ga", 0.9959, 0.4968, 0.6019], ["Ga", 0.1635, 0.8271, 0.6023], ["Ga", 0.9999, 0.9981, 0.6021], ["Ga", 0.1639, 0.3285, 0.6022], ["Ga", 0.3283, 0.6624, 0.6048], ["Ga", 0.3309, 0.1649, 0.6001], ["Ga", 0.4993, 0.497, 0.6017], ["Ga", 0.6614, 0.8253, 0.6023], ["Ga", 0.5007, 0.0013, 0.6031], ["Ga", 0.668, 0.3306, 0.6015], ["Ga", 0.8292, 0.6643, 0.6024], ["Ga", 0.829, 0.1606, 0.6035], ["N", 0.1653, 0.6631, 0.5886], ["N", 0.3309, 0.9961, 0.5891], ["N", 0.1638, 0.1638, 0.5877], ["N", 0.3315, 0.4975, 0.5896], ["N", 0.4959, 0.8307, 0.5903], ["N", 0.5001, 0.3309, 0.5884], ["N", 0.6638, 0.6624, 0.5879], ["N", 0.8305, 0.9946, 0.5897], ["N", 0.6666, 0.164, 0.5882], ["N", 0.8304, 0.4995, 0.5882], ["N", 0.9981, 0.8304, 0.5891], ["N", 0.9963, 0.3276, 0.5896], ["Ga", 0.167, 0.6663, 0.547], ["Ga", 0.3332, 0.999, 0.547], ["Ga", 0.166, 0.1665, 0.5463], ["Ga", 0.3331, 0.5002, 0.5473], ["Ga", 0.4989, 0.8328, 0.5477], ["Ga", 0.5006, 0.3336, 0.5466], ["Ga", 0.6667, 0.6663, 0.5465], ["Ga", 0.8329, 0.9995, 0.5473], ["Ga", 0.6668, 0.1662, 0.5468], ["Ga", 0.833, 0.5004, 0.5467], ["Ga", 0.9998, 0.8329, 0.547], ["Ga", 0.9992, 0.3323, 0.5473], ["N", 0.0, 0.5, 0.5332], ["N", 0.1667, 0.8333, 0.5332], ["N", 0.0, 0.0, 0.5332], ["N", 0.1667, 0.3333, 0.5332], ["N", 0.3333, 0.6667, 0.5332], ["N", 0.3333, 0.1667, 0.5332], ["N", 0.5, 0.5, 0.5332], ["N", 0.6667, 0.8333, 0.5332], ["N", 0.5, 0.0, 0.5332], ["N", 0.6667, 0.3333, 0.5332], ["N", 0.8333, 0.6667, 0.5332], ["N", 0.8333, 0.1667, 0.5332], ["Ga", 0.0, 0.5, 0.4911], ["Ga", 0.1667, 0.8333, 0.4911], ["Ga", 0.0, 0.0, 0.4911], ["Ga", 0.1667, 0.3333, 0.4911], ["Ga", 0.3333, 0.6667, 0.4911], ["Ga", 0.3333, 0.1667, 0.4911], ["Ga", 0.5, 0.5, 0.4911], ["Ga", 0.6667, 0.8333, 0.4911], ["Ga", 0.5, 0.0, 0.4911], ["Ga", 0.6667, 0.3333, 0.4911], ["Ga", 0.8333, 0.6667, 0.4911], ["Ga", 0.8333, 0.1667, 0.4911], ["N", 0.1667, 0.6667, 0.4774], ["N", 0.3333, 1.0, 0.4774], ["N", 0.1667, 0.1667, 0.4774], ["N", 0.3333, 0.5, 0.4774], ["N", 0.5, 0.8333, 0.4774], ["N", 0.5, 0.3333, 0.4774], ["N", 0.6667, 0.6667, 0.4774], ["N", 0.8333, 1.0, 0.4774], ["N", 0.6667, 0.1667, 0.4774], ["N", 0.8333, 0.5, 0.4774], ["N", 0.0, 0.8333, 0.4774], ["N", 1.0, 0.3333, 0.4774], ["Ga", 0.1667, 0.6667, 0.4353], ["Ga", 0.3333, 1.0, 0.4353], ["Ga", 0.1667, 0.1667, 0.4353], ["Ga", 0.3333, 0.5, 0.4353], ["Ga", 0.5, 0.8333, 0.4353], ["Ga", 0.5, 0.3333, 0.4353], ["Ga", 0.6667, 0.6667, 0.4353], ["Ga", 0.8333, 1.0, 0.4353], ["Ga", 0.6667, 0.1667, 0.4353], ["Ga", 0.8333, 0.5, 0.4353], ["Ga", 0.0, 0.8333, 0.4353], ["Ga", 1.0, 0.3333, 0.4353], ["N", 0.0, 0.5, 0.4216], ["N", 0.1667, 0.8333, 0.4216], ["N", 0.0, 0.0, 0.4216], ["N", 0.1667, 0.3333, 0.4216], ["N", 0.3333, 0.6667, 0.4216], ["N", 0.3333, 0.1667, 0.4216], ["N", 0.5, 0.5, 0.4216], ["N", 0.6667, 0.8333, 0.4216], ["N", 0.5, 0.0, 0.4216], ["N", 0.6667, 0.3333, 0.4216], ["N", 0.8333, 0.6667, 0.4216], ["N", 0.8333, 0.1667, 0.4216], ["Ga", 0.0, 0.5, 0.3795], ["Ga", 0.1667, 0.8333, 0.3795], ["Ga", 0.0, 0.0, 0.3795], ["Ga", 0.1667, 0.3333, 0.3795], ["Ga", 0.3333, 0.6667, 0.3795], ["Ga", 0.3333, 0.1667, 0.3795], ["Ga", 0.5, 0.5, 0.3795], ["Ga", 0.6667, 0.8333, 0.3795], ["Ga", 0.5, 0.0, 0.3795], ["Ga", 0.6667, 0.3333, 0.3795], ["Ga", 0.8333, 0.6667, 0.3795], ["Ga", 0.8333, 0.1667, 0.3795], ["N", 0.1667, 0.6667, 0.3658], ["N", 0.3333, 1.0, 0.3658], ["N", 0.1667, 0.1667, 0.3658], ["N", 0.3333, 0.5, 0.3658], ["N", 0.5, 0.8333, 0.3658], ["N", 0.5, 0.3333, 0.3658], ["N", 0.6667, 0.6667, 0.3658], ["N", 0.8333, 1.0, 0.3658], ["N", 0.6667, 0.1667, 0.3658], ["N", 0.8333, 0.5, 0.3658], ["N", 0.0, 0.8333, 0.3658], ["N", 1.0, 0.3333, 0.3658], ["H", 0.3333, 1.0, 0.3439], ["H", 0.1667, 0.1667, 0.3439], ["H", 0.3333, 0.5, 0.3439], ["H", 0.5, 0.8333, 0.3439], ["H", 0.6667, 0.6667, 0.3439], ["H", 0.6667, 0.1667, 0.3439], ["H", 0.8333, 0.5, 0.3439], ["H", 0.0, 0.8333, 0.3439], ["H", 1.0, 0.3333, 0.3439], ["Ga", 0.0064, 0.5093, 0.9979], ["Ga", 0.1694, 0.8359, 0.0022], ["Ga", 0.0, 0.0045, 0.9987], ["Ga", 0.1687, 0.3364, 0.9994], ["Ga", 0.335, 0.6709, 0.0017], ["Ga", 0.3389, 0.1711, 0.0003], ["Ga", 0.5025, 0.5039, 0.0001], ["Ga", 0.6687, 0.8393, 0.0004], ["Ga", 0.5004, 0.0008, 0.0009], ["Ga", 0.6697, 0.3329, 0.0008], ["Ga", 0.8359, 0.6734, 0.9994], ["Ga", 0.8385, 0.1708, 0.0007], ["N", 0.1683, 0.6689, 0.0151], ["N", 0.3352, 0.0045, 0.0148], ["N", 0.1691, 0.1688, 0.0128], ["N", 0.3353, 0.5016, 0.0134], ["N", 0.5022, 0.8355, 0.0147], ["N", 0.505, 0.3387, 0.014], ["N", 0.6686, 0.6699, 0.0135], ["N", 0.8361, 0.004, 0.0144], ["N", 0.6709, 0.1687, 0.0143], ["N", 0.8366, 0.5051, 0.0122], ["N", 0.0018, 0.8388, 0.0133], ["N", 0.0039, 0.3415, 0.0131], ["Ga", 0.1664, 0.6663, 0.0562], ["Ga", 0.3338, 0.0009, 0.0561], ["Ga", 0.1667, 0.1665, 0.0551], ["Ga", 0.3334, 0.4998, 0.0555], ["Ga", 0.5005, 0.8338, 0.0561], ["Ga", 0.5006, 0.3341, 0.0558], ["Ga", 0.6669, 0.667, 0.0554], ["Ga", 0.8337, 0.0005, 0.0558], ["Ga", 0.6673, 0.1667, 0.0559], ["Ga", 0.8344, 0.501, 0.0549], ["Ga", 1.0, 0.8345, 0.0554], ["Ga", 0.0007, 0.3351, 0.0552], ["N", 0.0, 0.5, 0.0695], ["N", 0.1667, 0.8333, 0.0695], ["N", 0.0, 0.0, 0.0695], ["N", 0.1667, 0.3333, 0.0695], ["N", 0.3333, 0.6667, 0.0695], ["N", 0.3333, 0.1667, 0.0695], ["N", 0.5, 0.5, 0.0695], ["N", 0.6667, 0.8333, 0.0695], ["N", 0.5, 0.0, 0.0695], ["N", 0.6667, 0.3333, 0.0695], ["N", 0.8333, 0.6667, 0.0695], ["N", 0.8333, 0.1667, 0.0695], ["Ga", 0.0, 0.5, 0.1116], ["Ga", 0.1667, 0.8333, 0.1116], ["Ga", 0.0, 0.0, 0.1116], ["Ga", 0.1667, 0.3333, 0.1116], ["Ga", 0.3333, 0.6667, 0.1116], ["Ga", 0.3333, 0.1667, 0.1116], ["Ga", 0.5, 0.5, 0.1116], ["Ga", 0.6667, 0.8333, 0.1116], ["Ga", 0.5, 0.0, 0.1116], ["Ga", 0.6667, 0.3333, 0.1116], ["Ga", 0.8333, 0.6667, 0.1116], ["Ga", 0.8333, 0.1667, 0.1116], ["N", 0.1667, 0.6667, 0.1253], ["N", 0.3333, 1.0, 0.1253], ["N", 0.1667, 0.1667, 0.1253], ["N", 0.3333, 0.5, 0.1253], ["N", 0.5, 0.8333, 0.1253], ["N", 0.5, 0.3333, 0.1253], ["N", 0.6667, 0.6667, 0.1253], ["N", 0.8333, 1.0, 0.1253], ["N", 0.6667, 0.1667, 0.1253], ["N", 0.8333, 0.5, 0.1253], ["N", 0.0, 0.8333, 0.1253], ["N", 1.0, 0.3333, 0.1253], ["Ga", 0.1667, 0.6667, 0.1674], ["Ga", 0.3333, 1.0, 0.1674], ["Ga", 0.1667, 0.1667, 0.1674], ["Ga", 0.3333, 0.5, 0.1674], ["Ga", 0.5, 0.8333, 0.1674], ["Ga", 0.5, 0.3333, 0.1674], ["Ga", 0.6667, 0.6667, 0.1674], ["Ga", 0.8333, 1.0, 0.1674], ["Ga", 0.6667, 0.1667, 0.1674], ["Ga", 0.8333, 0.5, 0.1674], ["Ga", 0.0, 0.8333, 0.1674], ["Ga", 1.0, 0.3333, 0.1674], ["N", 0.0, 0.5, 0.1811], ["N", 0.1667, 0.8333, 0.1811], ["N", 0.0, 0.0, 0.1811], ["N", 0.1667, 0.3333, 0.1811], ["N", 0.3333, 0.6667, 0.1811], ["N", 0.3333, 0.1667, 0.1811], ["N", 0.5, 0.5, 0.1811], ["N", 0.6667, 0.8333, 0.1811], ["N", 0.5, 0.0, 0.1811], ["N", 0.6667, 0.3333, 0.1811], ["N", 0.8333, 0.6667, 0.1811], ["N", 0.8333, 0.1667, 0.1811], ["Ga", 0.0, 0.5, 0.2232], ["Ga", 0.1667, 0.8333, 0.2232], ["Ga", 0.0, 0.0, 0.2232], ["Ga", 0.1667, 0.3333, 0.2232], ["Ga", 0.3333, 0.6667, 0.2232], ["Ga", 0.3333, 0.1667, 0.2232], ["Ga", 0.5, 0.5, 0.2232], ["Ga", 0.6667, 0.8333, 0.2232], ["Ga", 0.5, 0.0, 0.2232], ["Ga", 0.6667, 0.3333, 0.2232], ["Ga", 0.8333, 0.6667, 0.2232], ["Ga", 0.8333, 0.1667, 0.2232], ["N", 0.1667, 0.6667, 0.2369], ["N", 0.3333, 1.0, 0.2369], ["N", 0.1667, 0.1667, 0.2369], ["N", 0.3333, 0.5, 0.2369], ["N", 0.5, 0.8333, 0.2369], ["N", 0.5, 0.3333, 0.2369], ["N", 0.6667, 0.6667, 0.2369], ["N", 0.8333, 1.0, 0.2369], ["N", 0.6667, 0.1667, 0.2369], ["N", 0.8333, 0.5, 0.2369], ["N", 0.0, 0.8333, 0.2369], ["N", 1.0, 0.3333, 0.2369], ["H", 0.3333, 1.0, 0.2588], ["H", 0.1667, 0.1667, 0.2588], ["H", 0.3333, 0.5, 0.2588], ["H", 0.5, 0.8333, 0.2588], ["H", 0.6667, 0.6667, 0.2588], ["H", 0.6667, 0.1667, 0.2588], ["H", 0.8333, 0.5, 0.2588], ["H", 0.0, 0.8333, 0.2588], ["H", 1.0, 0.3333, 0.2588], ["O", 0.1721, 0.3071, 0.6418], ["O", 0.1719, 0.4479, 0.6998], ["O", 0.8476, 0.1779, 0.9608], ["O", 0.0362, 0.4384, 0.806], ["O", 0.3331, 0.6637, 0.9103], ["Ta", 0.6441, 0.6491, 0.6693], ["O", 0.794, 0.6972, 0.7503], ["O", 0.5036, 0.4196, 0.7358], ["O", 0.3127, 0.3167, 0.6892], ["O", 0.6593, 0.7228, 0.9141], ["O", 0.3744, 0.1891, 0.961], ["Ta", 0.218, 0.5421, 0.7806], ["O", 0.6348, 0.0107, 0.6916], ["O", 0.8286, 0.3086, 0.6899], ["Ta", 0.0036, 0.2043, 0.9349], ["O", 0.4583, 0.653, 0.8318], ["Zn", 0.298, 0.4871, 0.6635], ["Ta", 0.0047, 0.4177, 0.7157], ["Zn", 0.8863, 0.5693, 0.9336], ["O", 0.1229, 0.1659, 0.907], ["Ta", 0.3622, 0.4479, 0.7247], ["O", 0.0107, 0.5752, 0.6957], ["O", 0.1761, 0.4881, 0.8626], ["O", 0.3312, 0.6747, 0.9623], ["O", 0.2868, 0.8791, 0.9147], ["O", 0.7565, 0.8126, 0.8017], ["O", 0.5764, 0.9571, 0.8105], ["O", 0.7284, 0.3242, 0.8068], ["Ta", 0.4605, 0.4723, 0.8285], ["Zn", 0.4994, 0.3223, 0.6592], ["O", 0.3432, 0.0075, 0.8119], ["O", 0.0217, 0.0073, 0.6422], ["Zn", 0.7485, 0.8256, 0.7312], ["Zn", 0.6707, 0.1444, 0.8201], ["O", 0.6076, 0.8572, 0.7451], ["O", 0.9667, 0.0064, 0.9592], ["Zn", 0.628, 0.8684, 0.7845], ["O", 0.8254, 0.9188, 0.8618], ["O", 0.3012, 0.6408, 0.6441], ["Ta", 0.046, 0.1376, 0.7356], ["O", 0.6638, 0.3174, 0.9605], ["O", 0.6693, 0.8328, 0.9612], ["O", 0.0669, 0.166, 0.8514], ["Zn", 0.756, 0.9626, 0.6661], ["Zn", 0.2971, 0.2988, 0.8849], ["O", 0.8468, 0.7029, 0.9592], ["O", 0.7836, 0.4465, 0.741], ["O", 0.7604, 0.8188, 0.6902], ["O", 0.5002, 0.4931, 0.9594], ["Zn", 0.9927, 0.8287, 0.66], ["Zn", 0.4964, 0.6961, 0.9386], ["Zn", 0.4992, 0.8992, 0.7221], ["Ta", 0.3569, 0.6474, 0.8698], ["Ta", 0.0088, 0.0174, 0.878], ["O", 0.7645, 0.1408, 0.8541], ["Zn", 0.1413, 0.6449, 0.6607], ["O", 0.8973, 0.6434, 0.8006], ["O", 0.4995, 0.0045, 0.9624], ["O", 0.6729, 0.3266, 0.6413], ["Ta", 0.8936, 0.4796, 0.8162], ["O", 0.9838, 0.3237, 0.9113], ["O", 0.0814, 0.8098, 0.756], ["Ta", 0.9103, 0.8144, 0.7845], ["O", 0.3589, 0.5788, 0.7512], ["O", 0.6416, 0.5724, 0.8481], ["O", 0.0286, 0.5577, 0.9587], ["Ta", 0.6708, 0.1684, 0.67], ["O", 0.0288, 0.1083, 0.6952], ["O", 0.5102, 0.4953, 0.6419], ["O", 0.4366, 0.2853, 0.9072], ["Ta", 0.173, 0.1615, 0.6664], ["Zn", 0.6699, 0.1425, 0.9453], ["Zn", 0.6744, 0.4977, 0.7668], ["O", 0.3286, 0.1717, 0.6399], ["O", 0.2806, 0.764, 0.8567], ["Zn", 0.0123, 0.4648, 0.8845], ["O", 0.2675, 0.7179, 0.7921], ["Zn", 0.6242, 0.5634, 0.8893], ["O", 0.9402, 0.2304, 0.7328], ["O", 0.5048, 0.0319, 0.6425], ["O", 0.5513, 0.8339, 0.8719], ["Zn", 0.2102, 0.8816, 0.7872], ["O", 0.5443, 0.4694, 0.7953], ["O", 0.0792, 0.5057, 0.7511], ["O", 0.3281, 0.8902, 0.7171], ["O", 0.1457, 0.3156, 0.9604], ["O", 0.0583, 0.6373, 0.9065], ["O", 0.3526, 0.2839, 0.8422], ["Zn", 0.2438, 0.0866, 0.8302], ["O", 0.137, 0.964, 0.864], ["Zn", 0.6267, 0.3583, 0.7165], ["O", 0.0025, 0.8067, 0.701], ["Zn", 0.3929, 0.8711, 0.8251], ["O", 0.1605, 0.8222, 0.6428], ["Ta", 0.206, 0.7078, 0.9368], ["O", 0.7002, 0.4857, 0.9176], ["O", 0.7907, 0.1285, 0.6427], ["Zn", 0.3471, 0.0178, 0.9441], ["Zn", 0.174, 0.8253, 0.8802], ["O", 0.635, 0.0824, 0.9072], ["O", 0.1899, 0.8365, 0.9633], ["O", 0.704, 0.5298, 0.6872], ["O", 0.5393, 0.2138, 0.6887], ["Ta", 0.5325, 0.3597, 0.9401], ["Ta", 0.1726, 0.9142, 0.7215], ["O", 0.8215, 0.673, 0.6426], ["Zn", 0.3313, 0.9901, 0.6579], ["O", 0.19, 0.0761, 0.7375], ["Ta", 0.8276, 0.8382, 0.9362], ["O", 0.2704, 0.436, 0.8056], ["O", 0.4785, 0.5904, 0.693], ["Zn", 0.1155, 0.3387, 0.8346], ["O", 0.9836, 0.5015, 0.6403], ["O", 0.4143, 0.5019, 0.8777], ["O", 0.9047, 0.4886, 0.8546], ["O", 0.9216, 0.9727, 0.7556], ["O", 0.0678, 0.9473, 0.8031], ["O", 0.9536, 0.8553, 0.9071], ["Ta", 0.7065, 0.0079, 0.8823], ["O", 0.854, 0.0249, 0.911], ["Zn", 0.8877, 0.6297, 0.7222], ["Zn", 0.8359, 0.4963, 0.6622], ["Zn", 0.6752, 0.7663, 0.8419], ["O", 0.6498, 0.792, 0.6414], ["O", 0.2221, 0.0296, 0.684], ["O", 0.2053, 0.3093, 0.7471]]}, "definitions": "The barrier for holes is the channel's valence edge less the insulator's, and that for electrons is the insulator's conduction edge less the channel's. By our own rule, the glass's valence edge passes over one filled level for every 20 anions, which in oxides usually puts it 0.2 to 0.7 eV under the highest, and with nitrogen can put it further. Its conduction edge passes over up to as many empty levels that are spread over fewer than ten atoms.", "run_times": ["r²SCAN and HSE06 on the channel's crystal (4 atoms): 11 s on 16 vCPUs (Intel Xeon).", "melt, quench and vibrations of the glass with PET-MAD, 6 runs (117 atoms): 2,397 to 2,559 s each on 4 vCPUs (AMD EPYC).", "r²SCAN relaxation of the glass in the DFT code, 6 runs (117 atoms): 251 to 1,018 s each on 16 vCPUs (AMD EPYC, Intel Xeon).", "levels of the glass in the DFT code, once with HSE06 and twice with dielectric-dependent PBE0, 6 runs (117 atoms): 317 to 947 s each on 16 vCPUs (AMD EPYC, Intel Xeon).", "melt and quench of the insulator on the channel with PET-MAD, 10 runs (294 atoms): 1,583 to 2,956 s each on 16 vCPUs (AMD EPYC).", "r²SCAN relaxation of the stack in the DFT code, 10 runs (384 atoms): 412 to 1,268 s each on 16 vCPUs (AMD EPYC, Intel Xeon)."]}